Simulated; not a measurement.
{"formula": "NiAsSe", "space_group": "P2_13", "property": "surface energy and work function", "of": {"face": "(2 1 0)", "termination": "Se (out of AsSe), with half a plane of Ni at 0.37 Å, As (out of AsSe) at 0.67 Å and Ni at 1.64 Å beneath it as cut"}, "method": {"name": "r²SCAN on a slab", "program": "dft", "known_error": "In our r²SCAN tests, work functions were 0.2 eV too low on average and up to 0.7 (37 faces of 16 crystals), and five elements' mean surface energies within 21% of measurement; compounds' are untested."}, "notes": ["The slab has no spin, so any moment that Ni would take up at the face is left out.", "The surface stress is rough: in our test on one face of a metal, it went from 0.8 to 1.9 N/m with the mesh and the thickness.", "The cut isn't flat, but goes round some atoms.", "The cut breaks 7.9 Ni–Se (2.45 Å), 5.2 Ni–As (2.41 Å) and 2.6 As–Se (2.45 Å) bonds per nm², for the two new faces together.", "The slab is bare and stoichiometric. A learned potential (PET-OMat) chose its cut and starting positions, from which r²SCAN relaxed it. A reconstruction may have been missed, and no other thickness was tried."], "values": {"surface_energy_J_per_m2": 0.81, "work_function_eV": 5.14, "tensile_surface_stress_averaged_over_directions_N_per_m": 1.9, "outer_atoms_move_out_from_slab_middle_A": {"Se": -0.01}}, "structure": {"cell": {"a": 5.843}, "sites": [["Ni", "4a", 0.0041, 0.0041, 0.0041], ["As", "4a", 0.6218, 0.6218, 0.6218], ["Se", "4a", 0.3795, 0.3795, 0.3795]], "relaxed_in": "r²SCAN", "starting_structure": "a measured one from the Crystallography Open Database", "slab": {"atoms": 48, "thickness_A": 10.5, "surface_cell": {"a": 5.84, "b": 13.06, "gamma": 90.0}}}, "ground_state": {"method": "r²SCAN", "program": "dft", "energy_above_hull_meV_per_atom": 0, "magnetic_order": "none"}, "notes_on_the_results": {"notes": ["Relaxing forms new As–Se bonds of 2.52 Å in place of severed ones.", "Another cut of this face gives 0.7 J/m²."]}, "run_times": {"this_property": ["The learned potential PET-OMat, first guess at the structure, which DFT may not use (12 atoms): 10 s on 4 vCPUs (AMD EPYC).", "The learned potential PET-OMat, screening and relaxations of candidate slabs, 3 runs (at most 112 atoms): from 78 s (1 face) to 4.2 min (8 faces) on 16 vCPUs (AMD EPYC), summing to 7.5 min.", "r²SCAN relaxation in a fixed cell, 6 runs (cell with vacuum): from 59 s (24 atoms, 49 k-points, 6 steps) to 4.4 min (96 atoms, 12 k-points, 6 steps) on 16 vCPUs (AMD EPYC), summing to 14 min.", "r²SCAN single point, 11 runs: from 35 s (12 atoms, 1,200 k-points) to 3.0 min (96 atoms, 25 k-points, cell with vacuum) on 16 vCPUs (AMD EPYC), summing to 16 min.", "Together these used 10 vCPU-hours.", "These runs were for 6 cuts of its faces together."]}}